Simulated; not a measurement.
{"formula": "TaFeSi", "space_group": "P2_1/m", "property": "magnetic ground state among collinear orders", "method": {"name": "r²SCAN", "program": "dft", "known_error": "On metals of V to Ni other than oxides and halides in our tests, it told rightly whether a magnet has a net moment or is an antiferromagnet in 82 of 96, made strong magnets' net moments 14% too large on average, and gave moments to 13 of 22 that have no magnetic order. Its competing phases and elements may have used any of our builds. Put on one zero, their energies agreed within 0.13 meV per atom in nine of ten, but about one magnetic run in fifty ended in another state."}, "notes": ["The moments are spins alone, and a site's is that within a sphere whose radius is about 0.4 of its atom's shortest bond.", "A label such as Ta3 counts that element's sites, in the structure's order.", "The values with spin–orbit coupling rest on a further run, with no atom moved and the spins started along c. All the others leave it out.", "r²SCAN puts the magnetic metals Cr, Fe and Co too low in energy beside many of their compounds, so one that has been made can seem unstable, most of all where that element is among its competing phases.", "Plain r²SCAN's moments in the antiferromagnetic metals that we tested were about right where the measured ones are large, but 1 to 2 μB too high where those are about 2 μB or less. Plain r²SCAN also gives moments, small or large, to many metals that have no magnetic order."], "caution": "Some of these results are doubtful; see the notes after them.", "values": {"magnetic_order": "antiferromagnetic", "kind_of_order_is_decided_in_this_method": true, "net_moment_μB_per_formula_unit": 0.0, "site_moments_μB": {"Ta3": [0.05, -0.05], "Fe1": [2.1, -2.1], "Fe2": [1.99, -1.99], "Fe3": [2.03, -2.03], "Si1": [0.03, -0.03]}, "with_spin_orbit": {"sizes_of_spin_moments_μB": {"Fe": {"from": 1.98, "to": 2.09}}}, "without_it_on_the_same_k_points": {"sizes_of_spin_moments_μB": {"Fe": {"from": 1.98, "to": 2.1}}}, "list_of_orders": [{"order": "the ground state's order (spins opposed in none of the Fe1–Fe1 pairs at 2.59 Å, none of the Fe1–Fe3 pairs at 2.68 Å, none of the Fe2–Fe2 pairs at 2.70 Å, all of the Fe1–Fe2 pairs at 4.10 Å and half of the Fe2–Fe3 pairs at 4.18 Å)", "energy_meV_per_magnetic_atom": -7.9}, {"order": "spins opposed in none of the Fe1–Fe1 pairs at 2.59 Å, all of the Fe1–Fe3 pairs at 2.68 Å, all of the Fe2–Fe2 pairs at 2.70 Å, none of the Fe1–Fe2 pairs at 4.10 Å and all of the Fe2–Fe3 pairs at 4.18 Å", "energy_meV_per_magnetic_atom": -2.3}, {"order": "spins opposed in none of the Fe1–Fe1 pairs at 2.59 Å, all of the Fe1–Fe3 pairs at 2.68 Å, none of the Fe2–Fe2 pairs at 2.70 Å, none of the Fe1–Fe2 pairs at 4.10 Å and all of the Fe2–Fe3 pairs at 4.18 Å", "energy_meV_per_magnetic_atom": -2.0}, {"order": "spins opposed in none of the Fe1–Fe1 pairs at 2.59 Å, none of the Fe1–Fe3 pairs at 2.68 Å, none of the Fe2–Fe2 pairs at 2.70 Å, all of the Fe1–Fe2 pairs at 4.10 Å and all of the Fe2–Fe3 pairs at 4.18 Å", "energy_meV_per_magnetic_atom": 0}, {"order": "spins opposed in all of the Fe1–Fe1 pairs at 2.59 Å, none of the Fe1–Fe3 pairs at 2.68 Å, none of the Fe2–Fe2 pairs at 2.70 Å, all of the Fe1–Fe2 pairs at 4.10 Å and all of the Fe2–Fe3 pairs at 4.18 Å", "energy_meV_per_magnetic_atom": 19.0}]}, "structure": {"cell": {"a": 6.39, "b": 3.496, "c": 10.958, "beta": 90.46}, "sites": [["Ta", "2e", 0.0277, 0.25, 0.2123], ["Ta", "2e", 0.5305, 0.25, 0.1161], ["Ta", "2e", 0.645, 0.25, 0.419], ["Fe", "2e", 0.0097, 0.25, 0.5879], ["Fe", "2e", 0.1363, 0.25, 0.9551], ["Fe", "2e", 0.638, 0.25, 0.7046], ["Si", "2e", 0.237, 0.25, 0.4169], ["Si", "2e", 0.2688, 0.25, 0.7501], ["Si", "2e", 0.7647, 0.25, 0.9165]], "relaxed_in": "r²SCAN", "starting_structure": "a calculated one from the Alexandria database"}, "ground_state": {"method": "r²SCAN", "program": "dft", "energy_above_hull_meV_per_atom": 13}, "notes_on_the_results": {"notes": ["By their coarse meshes of k-points, the list's energies can be several meV off.", "The crystal lies 13 meV per atom above another structure of this formula, one from the Materials Project in space group Pnma.", "Spins are parallel out to 3.50 Å, and opposed in all of the Fe1–Fe2 pairs at 4.10 Å and in all of the Fe2–Fe3 pairs at 4.19 Å.", "This is the lowest state found from 50 collinear starts. The list's distances and energies, per Fe, are from rougher runs with fewer k-points, on the structure relaxed from parallel spins. With the two compared states relaxed and with the full k-points, this state lies 11.9 meV per Fe below the state that parallel spins led to. Some spins of a parallel start turned over by themselves, so there is no relaxed parallel state to compare with. The list leaves out further states, from +0.4 up."]}}